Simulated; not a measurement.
{"formula": "FePd9Te2", "space_group": "P4/mmm", "property": "altermagnetism and spin splitting", "method": {"name": "r²SCAN", "program": "dft", "known_error": "Its classing of a given order agreed with a second analysis for all 137 antiferromagnets in our tests, so it is as sure as the calculated order and structure."}, "notes": ["The values leave out spin–orbit coupling.", "The remaining notes are on the crystal's structure and ground state.", "r²SCAN can give a metal moments that are too large, or that the real one lacks, and can choose the wrong order."], "caution": "The crystal's structure or ground state is in some doubt; see the notes after the results.", "values": {"is_altermagnet": false, "largest_spin_moment_within_a_sphere_μB": 3.59}, "structure": {"cell": {"a": 3.999, "c": 11.977}, "sites": [["Fe", "1a", 0, 0, 0], ["Pd", "1c", 0.5, 0.5, 0], ["Pd", "2e", 0, 0.5, 0.5], ["Pd", "2h", 0.5, 0.5, 0.3292], ["Pd", "4i", 0, 0.5, 0.1533], ["Te", "2g", 0, 0, 0.3238]], "relaxed_in": "r²SCAN", "starting_structure": "a calculated one from the Alexandria database"}, "ground_state": {"method": "r²SCAN", "program": "dft", "energy_above_hull_meV_per_atom": 83, "magnetic_order": "antiferromagnetic", "kind_of_order_is_decided_in_this_method": false}, "notes_on_the_results": {"notes": ["In the calculated order, spins are parallel out to 11.31 Å, and opposed in all of the Fe–Fe pairs at 11.98 Å and in none at 12.00 Å. The real crystal's pattern can be another.", "It isn't an altermagnet, since a translation takes one spin's atoms to the other's, which makes the two spins' bands the same at every k-point. None of the orders that were searched is one.", "The remaining notes are on the crystal's structure and ground state.", "The magnetic order is undecided, since the lowest states are too close to rank with confidence."]}}